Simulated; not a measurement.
{"formula": "Y3ScRh8", "space_group": "R3m", "property": "pair of antisites", "of": {"defect": "Sc and Y on each other's sites", "charge": 0}, "method": {"name": "r²SCAN supercell, relaxed in a fixed cell", "program": "dft", "known_error": "It wasn't checked against measurement; in our tests larger cells changed it by up to 0.52 eV, and may change it by more where the two atoms aren't neighbours or leave their sites."}, "notes": ["Two nearby atoms of unlike elements, from among Rh, Sc and Y, were exchanged in a supercell of 48 atoms that repeats every 10.5 Å, and all atoms were relaxed in the fixed cell.", "An element's sites are numbered in the order in which the structure lists them."], "structure": {"cell": {"a": 5.267, "c": 25.818}, "sites": [["Y", "3a", 0, 0, 0], ["Y", "3a", 0, 0, 0.126], ["Y", "3a", 0, 0, 0.5036], ["Sc", "3a", 0, 0, 0.6277], ["Rh", "3a", 0, 0, 0.3139], ["Rh", "3a", 0, 0, 0.814], ["Rh", "9b", 0.1672, 0.8328, 0.3963], ["Rh", "9b", 0.1666, 0.8334, 0.8984]], "relaxed_in": "r²SCAN", "starting_structure": "a calculated one from the Alexandria database"}, "values": {"energy_to_exchange_two_nearby_atoms_eV": -0.05}, "ground_state": {"method": "r²SCAN", "program": "dft", "energy_above_hull_meV_per_atom": 19, "magnetic_order": "none"}, "notes_on_the_results": {"notes": ["The cheapest pair is Sc–Y1 (3.20 Å), whose exchange takes −0.05 eV. Since that is below zero, the crystal is lower with some atoms exchanged than in this order.", "The mean distance to the atoms that were nearest to each site goes from 3.11 to 3.13 Å with Y on Sc's site (1 Sc, 3 Y and 12 Rh, which end at 3.04 to 3.26 Å) and from 3.11 to 3.08 Å with Sc on Y1's site (2 Y, 2 Sc and 12 Rh, which end at 2.97 to 3.21 Å).", "A learned potential (PET-OMat) gave DFT its first guesses, and found no other low minimum by pushing the atoms around this pair, leaving aside any in which it goes back. Also relaxed: Sc–Y2 (5.23 Å), 0.03 eV higher; another Sc–Y2 (5.23 Å), 0.03 eV higher; Sc–Y3 (3.20 Å), 0.03 eV higher. Further pairs were relaxed only with that potential, which puts Rh1–Sc (3.08 Å), Rh3–Sc (3.04 Å), Rh4–Sc (3.09 Å) and 17 more higher, though it can misrank them."]}, "run_times": {"this_property": ["The learned potential PET-OMat, relaxations of a supercell with an antisite pair (48 atoms, 24 defect positions): 37 s on 16 vCPUs (Intel Xeon).", "r²SCAN relaxation in a fixed cell, 5 runs (48 atoms, 3×3×3 k-mesh, 3 steps): 34 to 88 s each on 16 vCPUs (Intel Xeon), summing to 4.5 min.", "r²SCAN single point, 13 runs: from 23 s (12 atoms, 864 k-points) to 5.2 min (48 atoms, 6×6×6 k-mesh) on 16 vCPUs, summing to 33 min.", "r²SCAN single point (12 atoms, 108 k-points): 16 s on 4 vCPUs (Intel Xeon).", "Together these used 10 vCPU-hours.", "Its runs, timed or not, include those on the perfect crystal."]}}